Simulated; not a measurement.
{"formula": "HoAlF6", "space_group": "Fm-3m", "property": "band gap", "method": {"name": "HSE06, without phonons or spin–orbit coupling", "program": "our DFT code"}, "notes": ["Real 4f levels can lie within the gap, and absorb light below it.", "The remaining notes are on the crystal's structure and ground state.", "Ho is calculated as trivalent, with its 4f electrons held in the core, so their moment and levels are left out. Its PAW file is pslibrary's, regenerated with an added f projector that was set by agreement with VASP."], "structure": {"cell": {"a": 7.915}, "sites": [["Ho", "4a", 0, 0, 0], ["Al", "4b", 0.5, 0.5, 0.5], ["F", "24e", 0.272, 0, 0]], "relaxed_in": "r²SCAN", "starting_structure": "a calculated one from the Alexandria database"}, "values": {"band_gap_eV": 9.54, "gap_type": "direct", "valence_top_at": "Γ", "conduction_bottom_at": "Γ", "least_direct_gap_eV": 9.54}, "ground_state": {"method": "r²SCAN", "program": "our DFT code", "energy_above_hull_meV_per_atom": 48, "band_gap_eV": 8.13, "magnetic_order_without_4f_moments": "none"}, "notes_on_the_results": {"on_the_method": {"known_error": "In our tests on 19 halides to which it gave over 6 eV, HSE06 was 2 eV narrower than the measured gap on average."}}, "run_times": {"this_property": ["Our DFT code, HSE06 single point (8 atoms, 4×4×4 k-mesh): 13 s on 16 vCPUs (Intel Xeon)."]}}